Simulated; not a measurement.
{"material": "amorphous SiO₂/largely crystalline HfO₂ with an oxide layer of 50% Dy and 50% W", "family": "dipole layers between amorphous silica and largely crystalline hafnia", "design": {"dopant": "Dy", "codopant": "W", "share": 50}, "added_cations_1e14_per_cm2": {"Dy": 3.63, "W": 3.63}, "method": "Learned potentials made this structure. NEP89 quenched the two films, and PET-MAD relaxed them, and then, with every mass set to 25 u, melted the middle of the stack at 5000 K, held it at 3200 K for 4.5 ps, cooled it to 1400 K in 9 ps and then to 100 K, and relaxed it. r²SCAN in our DFT code at 500 eV (PAW, Γ point, dipole correction) then relaxed it for up to 12 steps, towards 0.12 eV/Å. Atoms tagged 0 stayed where the potentials put them, and those tagged 2 moved as one body. The undoped stacks' and crystalline oxides' values were calculated beforehand in our DFT code, with the same PAW files. A threshold shift is the vacuum step of a blank, which is the same stack with a layer of HfO₂, less this stack's. The learned potential is poor for open 4f shells, so it melted Y in place of Dy, and only the DFT relaxation tells the two apart. There Dy is trivalent, with its 4f electrons held in the core, so their levels are left out of the gap.", "check_against_measurements": "This method missed its check: for six elements, differences between mean shifts were 0.32 V off, where 0.25 was allowed and predicting no change gives 0.44. That supports a large change's direction, and not its size. The other quantities are unchecked. Measured with Dy alone, in other stacks: about −0.25 V from a 1 nm cap, of which an unknown share reached the interface (Van Elshocht et al., Journal of Vacuum Science and Technology B 27, 209, 2009). No measured shift was compared for W.", "limits": "There is no silicon channel, gate metal or fixed charge, and the layer was put at the interface by hand. The potentials have no explicit long-range electrostatics. PET-MAD's energies favour large dipoles more than r²SCAN's do, so it probably exaggerates differences between layers. The slab's free faces can set its gap. The melt's height is fixed by an assumed volume for each oxide, which the added thickness mostly repeats.", "note": "This is one small glass. Its step scatters from glass to glass by 0.6 to 1.2 V, depending on the layer, so only the mean of many is a prediction. A state's shares are as our DFT code divides it among the atoms, and another division would give other shares.", "caution": "Some of these results are doubtful; see the notes after them.", "zero_of_the_shifts": "The blank only adds HfO₂ to HfO₂, which should shift nothing, yet its vacuum step lies 0.26 ± 0.05 V from that of the stack with no layer, for an unknown cause. So the zero of these shifts is unsure by about that much, and those from the blank were mostly more negative than the measured ones.", "threshold_shift_of_all_cells_V": {"mean": -0.297, "standard_error": 0.073, "cells": 128, "mean_from_the_stack_with_no_layer": -0.032}, "r2SCAN": {"vacuum_step_hafnia_less_silica_eV": -3.403, "slab_gap_eV": 2.827, "highest_filled_state_shares": {"Si": 0.03, "O": 0.96, "Hf": 0.0, "Dy": 0.01, "W": 0.0}, "lowest_empty_state_shares": {"Si": 0.0, "O": 0.39, "Hf": 0.6, "Dy": 0.0, "W": 0.0}, "threshold_shift_V": 1.998, "largest_force_left_eV_per_angstrom": 0.084, "dopants": {"Dy": {"effective_coordination_number": 5.06, "oxygen_bond_angstrom": 2.229, "share_of_its_oxygens_on_Si": 0.35, "share_of_its_oxygens_on_Hf": 0.3}, "W": {"effective_coordination_number": 4.23, "oxygen_bond_angstrom": 1.819, "share_of_its_oxygens_on_Si": 0.06, "share_of_its_oxygens_on_Hf": 0.56}}, "Si_O_Si_bridges": 44, "oxygens_on_one_Si": 8, "O_O_bonds": 0}, "structure_from_the_learned_potentials": {"cell_angstrom": [10.5, 10.5, 30.0], "elements": "Si O Si O O Si Si O Si O O O O Si O Si O O O O Si O Si O O Si Si Si O O O O Si O O Si O O O Si O O O Si O Si O O O O O O O Si Si O O O O O O O Si Si Si O Si O O Si O O O Hf O O O Hf Hf O Hf O O O O O O O O O O Hf O O O Hf O O O Hf O O O O O Hf O O O Hf O Hf O Hf Hf O Hf O O O O O Hf Hf O Hf Hf O O O Hf O Hf Hf O O Hf O O O Hf O Hf Hf O Dy O Dy O O O O O O Dy W W O O W O O O W O O O O O Dy", "tags": "00001100011011111111101000011110101011010100110101001100111000000000110012211121221212212221111111212211222122122122121112221111221221122122211111111111111111111111111111", "positions_angstrom": [[4.75, 7.036, 8.652], [2.42, 5.132, 5.906], [0.911, 1.338, 6.171], [9.968, 1.146, 5.402], [8.862, 0.485, 11.949], [7.168, 5.513, 9.301], [4.015, 5.354, 6.284], [6.361, 6.863, 8.862], [9.177, 10.267, 5.835], [9.977, 7.904, 9.613], [6.943, 4.535, 13.156], [8.077, 5.046, 8.005], [1.524, 4.454, 12.863], [6.094, 9.032, 11.67], [6.048, 4.393, 9.785], [8.784, 7.597, 10.754], [3.317, 4.184, 10.0], [9.476, 7.676, 12.203], [6.1, 8.107, 12.956], [2.104, 8.681, 9.672], [1.869, 4.694, 9.416], [4.184, 5.686, 7.893], [3.208, 8.172, 10.815], [8.884, 2.545, 8.117], [4.571, 6.675, 5.496], [6.017, 2.934, 6.259], [1.333, 4.062, 6.5], [7.462, 0.98, 11.266], [0.863, 10.123, 11.949], [4.717, 5.562, 13.445], [2.424, 7.637, 12.141], [9.097, 10.41, 7.475], [0.432, 3.743, 11.958], [2.568, 8.235, 5.515], [4.789, 1.818, 9.756], [8.727, 3.839, 7.144], [7.415, 8.584, 10.733], [4.541, 9.128, 11.039], [7.56, 3.459, 6.054], [8.028, 3.288, 12.948], [10.188, 4.301, 6.507], [7.458, 2.565, 11.603], [1.618, 2.688, 5.665], [0.97, 7.788, 8.868], [1.538, 6.249, 9.012], [10.388, 0.736, 11.409], [4.386, 8.223, 7.592], [0.528, 2.139, 11.859], [6.209, 0.022, 7.511], [10.04, 0.722, 9.831], [0.701, 8.116, 7.333], [10.209, 9.089, 5.315], [0.656, 4.286, 10.423], [4.75, 3.431, 10.226], [6.171, 10.5, 5.881], [0.667, 1.459, 7.771], [8.184, 6.073, 10.438], [7.162, 0.873, 9.645], [3.997, 6.954, 10.06], [5.818, 1.536, 5.42], [7.659, 10.104, 5.305], [1.819, 3.884, 8.021], [4.148, 8.184, 5.969], [5.887, 1.155, 8.621], [1.2, 8.951, 6.029], [4.926, 4.071, 5.867], [9.696, 1.158, 8.361], [5.078, 9.391, 5.38], [9.45, 3.977, 12.651], [5.338, 4.11, 13.142], [1.77, 10.483, 6.041], [5.759, 2.565, 7.83], [8.983, 9.166, 19.568], [4.29, 2.498, 24.27], [0.29, 9.502, 22.682], [1.499, 4.266, 21.111], [6.396, 6.12, 18.894], [5.395, 9.638, 20.511], [6.956, 7.748, 23.168], [1.153, 9.624, 18.772], [4.293, 5.997, 24.269], [3.147, 0.749, 24.692], [1.545, 0.674, 20.994], [5.589, 7.747, 24.64], [5.42, 7.934, 15.829], [0.292, 6.0, 22.682], [5.54, 9.501, 22.684], [3.106, 4.63, 15.474], [0.337, 4.248, 24.637], [8.066, 2.498, 22.879], [8.068, 5.999, 22.877], [2.754, 4.42, 19.398], [6.321, 7.799, 20.936], [3.289, 7.922, 17.293], [7.162, 2.473, 19.092], [5.388, 5.904, 20.57], [2.921, 8.694, 14.688], [3.529, 9.205, 19.834], [8.396, 4.248, 24.69], [0.06, 5.867, 20.577], [5.538, 2.5, 22.683], [3.148, 7.749, 24.691], [0.421, 7.688, 17.414], [8.688, 6.469, 14.95], [0.287, 2.497, 22.679], [9.542, 2.497, 24.267], [3.146, 4.249, 24.695], [4.34, 3.993, 20.559], [5.588, 4.247, 24.64], [9.545, 9.497, 24.27], [6.726, 0.684, 21.052], [9.541, 5.997, 24.267], [0.34, 0.749, 24.639], [7.952, 0.598, 18.717], [1.705, 4.249, 23.166], [2.818, 9.499, 22.88], [2.803, 0.524, 18.976], [5.541, 5.998, 22.682], [7.371, 0.959, 16.89], [8.797, 6.522, 20.11], [1.018, 7.79, 20.842], [8.399, 0.75, 24.694], [4.292, 9.499, 24.269], [6.955, 0.748, 23.169], [6.814, 4.336, 20.999], [0.076, 9.709, 20.583], [7.735, 7.711, 18.806], [5.083, 2.412, 16.783], [2.816, 2.499, 22.881], [2.819, 5.997, 22.88], [5.788, 2.515, 20.565], [5.588, 0.75, 24.641], [1.705, 0.748, 23.165], [2.274, 7.702, 18.897], [6.337, 0.117, 12.034], [8.067, 9.499, 22.886], [1.707, 7.748, 23.166], [3.564, 6.413, 19.933], [8.398, 7.746, 24.694], [0.339, 7.75, 24.638], [6.954, 4.248, 23.166], [1.297, 5.813, 18.972], [6.301, 1.516, 15.371], [0.389, 2.46, 20.544], [8.663, 6.329, 17.581], [0.585, 8.57, 13.252], [8.509, 8.846, 17.051], [6.558, 6.661, 14.335], [4.817, 3.349, 11.853], [10.293, 4.589, 16.383], [0.141, 9.653, 15.433], [3.371, 10.484, 17.208], [9.744, 4.004, 19.964], [5.082, 10.469, 15.17], [2.584, 5.967, 13.736], [4.062, 9.097, 15.942], [10.191, 9.444, 17.1], [9.52, 1.039, 20.317], [6.047, 5.122, 16.078], [10.006, 6.258, 16.114], [6.522, 9.524, 18.865], [7.772, 2.295, 14.208], [1.915, 2.494, 19.109], [4.614, 4.099, 16.241], [4.052, 4.534, 17.928], [0.824, 6.798, 14.923], [4.466, 1.098, 19.931], [5.123, 3.123, 14.438], [9.824, 0.615, 17.739], [7.992, 4.563, 18.829]]}, "structure_after_r2SCAN": {"cell_angstrom": [10.5, 10.5, 30.0], "elements": "Si O Si O O Si Si O Si O O O O Si O Si O O O O Si O Si O O Si Si Si O O O O Si O O Si O O O Si O O O Si O Si O O O O O O O Si Si O O O O O O O Si Si Si O Si O O Si O O O Hf O O O Hf Hf O Hf O O O O O O O O O O Hf O O O Hf O O O Hf O O O O O Hf O O O Hf O Hf O Hf Hf O Hf O O O O O Hf Hf O Hf Hf O O O Hf O Hf Hf O O Hf O O O Hf O Hf Hf O Dy O Dy O O O O O O Dy W W O O W O O O W O O O O O Dy", "tags": "00001100011011111111101000011110101011010100110101001100111000000000110012211121221212212221111111212211222122122122121112221111221221122122211111111111111111111111111111", "positions_angstrom": [[4.75, 7.036, 8.652], [2.42, 5.132, 5.906], [0.911, 1.338, 6.171], [9.968, 1.146, 5.402], [8.917, 0.394, 11.95], [7.164, 5.509, 9.278], [4.015, 5.354, 6.284], [6.361, 6.863, 8.862], [9.177, 10.267, 5.835], [9.994, 7.91, 9.663], [7.103, 4.523, 13.038], [8.077, 5.046, 8.005], [1.721, 4.409, 12.84], [6.094, 9.091, 11.652], [6.07, 4.377, 9.759], [8.73, 7.611, 10.722], [3.352, 4.187, 9.988], [9.317, 7.655, 12.229], [6.128, 8.17, 12.94], [2.114, 8.706, 9.63], [1.9, 4.694, 9.404], [4.184, 5.686, 7.893], [3.217, 8.227, 10.773], [8.884, 2.545, 8.117], [4.571, 6.675, 5.496], [6.017, 2.934, 6.259], [1.333, 4.062, 6.5], [7.55, 0.962, 11.235], [0.92, 10.082, 11.884], [4.923, 5.574, 13.334], [2.412, 7.649, 12.075], [9.097, 10.41, 7.475], [0.581, 3.719, 11.973], [2.568, 8.235, 5.515], [4.778, 1.789, 9.737], [8.727, 3.839, 7.144], [7.387, 8.626, 10.685], [4.534, 9.186, 11.048], [7.56, 3.459, 6.054], [8.213, 3.297, 12.882], [10.188, 4.301, 6.507], [7.675, 2.552, 11.542], [1.618, 2.688, 5.665], [0.97, 7.788, 8.868], [1.545, 6.256, 9.04], [10.436, 0.717, 11.406], [4.386, 8.223, 7.592], [0.578, 2.104, 11.909], [6.209, 0.022, 7.511], [10.039, 0.768, 9.846], [0.701, 8.116, 7.333], [10.209, 9.089, 5.315], [0.725, 4.258, 10.439], [4.774, 3.41, 10.172], [6.171, 10.5, 5.881], [0.667, 1.459, 7.771], [8.159, 6.083, 10.432], [7.174, 0.873, 9.636], [4.017, 6.992, 10.071], [5.818, 1.536, 5.42], [7.659, 10.104, 5.305], [1.819, 3.884, 8.021], [4.148, 8.184, 5.969], [5.887, 1.155, 8.621], [1.2, 8.951, 6.029], [4.926, 4.071, 5.867], [9.696, 1.158, 8.361], [5.078, 9.391, 5.38], [9.616, 4.034, 12.66], [5.5, 4.108, 13.027], [1.77, 10.483, 6.041], [5.759, 2.565, 7.83], [9.256, 9.1, 19.344], [4.478, 2.439, 24.099], [0.477, 9.442, 22.511], [1.722, 4.198, 20.947], [6.649, 6.081, 18.737], [5.633, 9.57, 20.33], [7.144, 7.688, 22.996], [1.406, 9.581, 18.593], [4.48, 5.937, 24.098], [3.334, 0.689, 24.521], [1.77, 0.618, 20.844], [5.776, 7.687, 24.468], [5.944, 7.934, 15.852], [0.48, 5.941, 22.51], [5.728, 9.441, 22.512], [3.354, 4.706, 15.407], [0.525, 4.188, 24.465], [8.254, 2.438, 22.707], [8.256, 5.939, 22.705], [3.009, 4.344, 19.237], [6.525, 7.734, 20.814], [3.662, 7.792, 17.199], [7.418, 2.389, 18.928], [5.619, 5.847, 20.396], [3.436, 8.329, 14.578], [3.756, 9.16, 19.682], [8.584, 4.189, 24.518], [0.305, 5.812, 20.389], [5.725, 2.44, 22.512], [3.336, 7.69, 24.52], [0.707, 7.622, 17.268], [8.915, 6.28, 14.841], [0.474, 2.438, 22.508], [9.729, 2.438, 24.095], [3.333, 4.189, 24.523], [4.571, 3.924, 20.432], [5.775, 4.188, 24.468], [9.732, 9.438, 24.099], [6.937, 0.622, 20.906], [9.729, 5.938, 24.096], [0.528, 0.69, 24.468], [8.194, 0.516, 18.507], [1.892, 4.189, 22.995], [3.006, 9.44, 22.708], [3.074, 0.454, 18.758], [5.728, 5.938, 22.511], [7.562, 0.812, 16.709], [9.035, 6.477, 19.966], [1.266, 7.731, 20.692], [8.586, 0.691, 24.523], [4.48, 9.439, 24.097], [7.142, 0.689, 22.997], [7.048, 4.273, 20.818], [0.327, 9.65, 20.394], [8.011, 7.63, 18.586], [5.367, 2.391, 16.648], [3.003, 2.44, 22.71], [3.007, 5.938, 22.708], [6.021, 2.442, 20.376], [5.776, 0.69, 24.47], [1.892, 0.688, 22.993], [2.544, 7.631, 18.712], [6.383, 0.171, 12.032], [8.254, 9.439, 22.714], [1.894, 7.689, 22.994], [3.798, 6.337, 19.789], [8.585, 7.686, 24.522], [0.527, 7.69, 24.466], [7.142, 4.189, 22.994], [1.552, 5.739, 18.806], [6.48, 1.458, 15.228], [0.63, 2.396, 20.353], [8.976, 6.207, 17.464], [0.551, 8.476, 13.104], [8.807, 8.716, 16.83], [6.828, 6.649, 14.137], [4.916, 3.316, 11.796], [10.652, 4.5, 16.19], [0.424, 9.585, 15.266], [3.681, 10.348, 17.053], [9.986, 3.949, 19.787], [5.287, 10.396, 14.995], [2.795, 6.006, 13.616], [4.475, 8.943, 15.824], [10.47, 9.368, 16.929], [9.772, 0.967, 20.142], [6.268, 5.148, 15.921], [10.268, 6.152, 15.967], [6.78, 9.432, 18.712], [7.962, 2.327, 14.157], [2.156, 2.423, 18.938], [4.866, 4.094, 16.089], [4.347, 4.42, 17.828], [1.018, 6.8, 14.768], [4.726, 1.032, 19.724], [5.29, 3.118, 14.328], [10.053, 0.54, 17.54], [8.206, 4.487, 18.698]]}, "notes_on_the_results": {"known_limit": "Where our DFT code holds a lanthanide's 4f shell in the core, it uses pslibrary's PAW files with an added f projector. That projector was set by agreement with VASP, so a repeat in VASP isn't wholly independent. "}, "run_times": ["melt and quench of 2 cells with the learned potential PET-MAD, 64 runs (170 atoms): 2,054 to 5,430 s each on 4 vCPUs (AMD EPYC, Intel Xeon).", "r²SCAN relaxation in our DFT code, 128 runs (170 atoms): 115 to 960 s each on 16 vCPUs (AMD EPYC, Intel Xeon).", "HSE06 single point in our DFT code, 4 runs (170 atoms): 704 to 1,156 s each on 16 vCPUs (AMD EPYC, Intel Xeon)."]}